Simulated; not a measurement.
{"material": "amorphous Y₀.₇Ga₀.₃O₁.₅ on GaN", "family": "amorphous insulators on GaN and silicon carbide", "design": {"channel": "GaN", "host": "Y", "guest": "Ga", "share": 0.3, "nitrogen": 0}, "what": "one cell of amorphous Y₀.₇Ga₀.₃O₁.₅", "formula": "Ga12Y28O60", "method": "Quenched from the melt with the learned potential PET-MAD, which also gave the vibrations, and relaxed with its cell in r²SCAN (our DFT code). The gap with vibrations is from one snapshot, so its difference from the gap at rest is noisy. A gap is at Γ. It passes over one filled level for every 20 anions, and up to as many empty ones that are spread over fewer than ten atoms. The optical permittivity is from r²SCAN in VASP.", "check_against_measurements": {"summary": "Barriers for holes were compared with 18 photoemission values from three groups, mostly of simple oxides on GaN. A change of insulator within one group's values was 0.63 eV off, against 1.03 eV for predicting no change, but among the metal oxides alone it was hardly better than predicting no change. Barriers for electrons failed the same check (1.6 eV off, no better than no change), and oxynitrides, the interface's own dipole and the other properties are unchecked.", "properties": {"barrier for holes": {"bar": "missed, with an error in a change of 0.63 eV, where 0.5 was allowed and predicting no change gives 1.03", "least_change_taken_as_resolved": "0.65 eV"}}, "failed": {"barrier for electrons": "an error in a change of 1.63 eV, against a bar of 0.50 and 1.60 for predicting no change"}}, "known_limit": "Against 12 measured cases on GaN and SiC, ten of this method's conduction edges were within about 0.8 eV, as often high as low. MgO's was about 3 eV too low, and that of an oxide of Al and Ti 1.5 eV too high. So a change in the barrier for electrons between insulators was no better than predicting none.", "caveats": ["By our own rule, a cell is partly crystallised if its cations' strongest Bragg peak is over half a perfect crystal's. Glassy ones have 0.15 to 0.4 of it, and some lie between.", "The hybrid's gaps of these glasses can miss those of real films by about 2 eV either way. Silica's is 9.9 eV against a measured 8.9 (Afanas'ev and Stesmans, 2000), and MgO's barriers on GaN are 2.3 eV for holes and 0.1 for electrons, against a measured 1.2 and 2.8 (Supardan and colleagues, 2019)."], "quench_ps": 14.1, "partly_crystallised": false, "density_g_cm3": 4.988, "optical_permittivity_zz": 3.716, "gap_ev": {"r2scan": 3.986, "hse06": 5.005, "dielectric_dependent_pbe0": 5.918, "dielectric_dependent_pbe0_with_vibrations": 5.723}, "cations": {"Ga": {"anions_around": 4.167, "median_bond_angstrom": 1.858}, "Y": {"anions_around": 6.179, "median_bond_angstrom": 2.291}}, "largest_force_left_ev_angstrom": 0.073, "structure_from_learned_potential": {"lattice_angstrom": [[11.281, 0.0, 0.0], [0.0, 11.281, 0.0], [0.0, 0.0, 11.281]], "sites_fractional": [["O", 0.1788, 0.352, 0.3335], ["Y", 0.0224, 0.955, 0.5496], ["O", 0.8426, 0.9916, 0.6198], ["O", 0.9823, 0.336, 0.667], ["Y", 0.3526, 0.5412, 0.7426], ["Y", 0.3058, 0.5314, 0.2838], ["O", 0.5204, 0.4199, 0.0527], ["Y", 0.4025, 0.1273, 0.0417], ["O", 0.0308, 0.4625, 0.092], ["O", 0.2525, 0.7914, 0.1514], ["Ga", 0.5222, 0.3726, 0.2098], ["O", 0.7999, 0.0225, 0.0577], ["Y", 0.1306, 0.6439, 0.0675], ["O", 0.1012, 0.9778, 0.2124], ["O", 0.6235, 0.9933, 0.7822], ["Ga", 0.4274, 0.5547, 0.0492], ["Ga", 0.9094, 0.1698, 0.3771], ["Y", 0.1594, 0.3456, 0.9947], ["O", 0.3616, 0.7481, 0.6918], ["Y", 0.9832, 0.8104, 0.8719], ["O", 0.657, 0.4908, 0.8], ["O", 0.346, 0.0211, 0.2132], ["Y", 0.8272, 0.7003, 0.4077], ["Ga", 0.9167, 0.3008, 0.8118], ["O", 0.2297, 0.1847, 0.6546], ["O", 0.1681, 0.7239, 0.8916], ["O", 0.2742, 0.4364, 0.5666], ["O", 0.2988, 0.2065, 0.9034], ["O", 0.0847, 0.9577, 0.9671], ["Y", 0.7549, 0.3986, 0.4102], ["Y", 0.4653, 0.8686, 0.8391], ["O", 0.9072, 0.7255, 0.714], ["Ga", 0.3015, 0.288, 0.7616], ["O", 0.5524, 0.044, 0.5393], ["O", 0.5874, 0.0471, 0.2429], ["O", 0.4213, 0.2438, 0.1955], ["O", 0.3517, 0.9847, 0.7414], ["O", 0.0458, 0.5159, 0.4915], ["O", 0.2122, 0.9388, 0.4719], ["Y", 0.7493, 0.8397, 0.6995], ["Y", 0.4449, 0.3505, 0.518], ["Ga", 0.1915, 0.5764, 0.5243], ["Ga", 0.6826, 0.9993, 0.9366], ["O", 0.1703, 0.1868, 0.1057], ["O", 0.7673, 0.2366, 0.7857], ["O", 0.9892, 0.8075, 0.4319], ["Y", 0.7695, 0.8058, 0.0821], ["O", 0.7613, 0.3317, 0.0291], ["Y", 0.7203, 0.1778, 0.1508], ["Y", 0.1957, 0.1481, 0.29], ["O", 0.2272, 0.4205, 0.8252], ["O", 0.4649, 0.4421, 0.3474], ["O", 0.3681, 0.1788, 0.4242], ["O", 0.4498, 0.3446, 0.7303], ["O", 0.0536, 0.1265, 0.4436], ["O", 0.4458, 0.6438, 0.1836], ["O", 0.2946, 0.666, 0.4356], ["Y", 0.357, 0.0313, 0.5585], ["Ga", 0.4562, 0.1188, 0.2997], ["O", 0.59, 0.1438, 0.9875], ["O", 0.5773, 0.8816, 0.019], ["O", 0.8009, 0.8717, 0.8915], ["Ga", 0.2027, 0.9334, 0.0878], ["O", 0.9285, 0.3284, 0.4159], ["O", 0.8353, 0.5394, 0.2947], ["Y", 0.8486, 0.5045, 0.0287], ["O", 0.7004, 0.6367, 0.0083], ["Ga", 0.2052, 0.7692, 0.7372], ["Y", 0.16, 0.8116, 0.3353], ["O", 0.324, 0.9604, 0.976], ["Y", 0.7052, 0.1324, 0.6277], ["O", 0.9438, 0.707, 0.0382], ["O", 0.1256, 0.6214, 0.266], ["O", 0.6777, 0.7827, 0.5165], ["Y", 0.6577, 0.9474, 0.3993], ["O", 0.7479, 0.8164, 0.2744], ["O", 0.0222, 0.2163, 0.9069], ["Y", 0.1067, 0.3101, 0.5308], ["O", 0.6406, 0.334, 0.5631], ["Y", 0.454, 0.8401, 0.1861], ["O", 0.7814, 0.5413, 0.5566], ["O", 0.6572, 0.3142, 0.2713], ["O", 0.9095, 0.1844, 0.2162], ["O", 0.5026, 0.5433, 0.5909], ["O", 0.4769, 0.8521, 0.3775], ["Y", 0.1972, 0.0511, 0.8286], ["Y", 0.4825, 0.7274, 0.5285], ["Y", 0.9547, 0.5415, 0.6753], ["Ga", 0.6142, 0.6308, 0.8742], ["O", 0.4476, 0.6232, 0.9041], ["Ga", 0.6499, 0.4851, 0.6387], ["O", 0.5933, 0.7399, 0.757], ["O", 0.7663, 0.1216, 0.4289], ["O", 0.2741, 0.4999, 0.0827], ["O", 0.1556, 0.6254, 0.6749], ["Y", 0.9901, 0.0964, 0.0664], ["Y", 0.0179, 0.4597, 0.2912], ["O", 0.1081, 0.9017, 0.7208], ["Y", 0.6263, 0.3175, 0.8952], ["O", 0.9172, 0.4639, 0.8548]]}, "structure_after_r2scan": {"lattice_angstrom": [[11.19, -0.195, -0.03], [-0.195, 11.172, 0.082], [-0.03, 0.082, 11.418]], "sites_fractional": [["O", 0.1816, 0.3554, 0.338], ["Y", 0.0278, 0.9558, 0.5524], ["O", 0.8497, 0.9965, 0.6249], ["O", 0.9769, 0.3332, 0.6648], ["Y", 0.3518, 0.5479, 0.7355], ["Y", 0.3095, 0.5419, 0.2811], ["O", 0.5097, 0.4055, 0.0535], ["Y", 0.3964, 0.1434, 0.0477], ["O", 0.0268, 0.4627, 0.0929], ["O", 0.25, 0.7932, 0.1543], ["Ga", 0.5182, 0.3727, 0.214], ["O", 0.7981, 0.0241, 0.0575], ["Y", 0.1313, 0.6467, 0.0688], ["O", 0.0999, 0.9818, 0.217], ["O", 0.6284, 0.9957, 0.7836], ["Ga", 0.4257, 0.5461, 0.0433], ["Ga", 0.9075, 0.1652, 0.3759], ["Y", 0.1511, 0.3511, 0.9877], ["O", 0.3615, 0.7605, 0.6919], ["Y", 0.9838, 0.81, 0.8735], ["O", 0.6644, 0.4924, 0.7952], ["O", 0.3417, 0.0196, 0.2218], ["Y", 0.832, 0.6959, 0.4063], ["Ga", 0.9152, 0.294, 0.8096], ["O", 0.2248, 0.1861, 0.6562], ["O", 0.1695, 0.7239, 0.8902], ["O", 0.2703, 0.4409, 0.5683], ["O", 0.296, 0.2155, 0.9046], ["O", 0.0846, 0.9559, 0.9754], ["Y", 0.7525, 0.3915, 0.4116], ["Y", 0.4676, 0.874, 0.8399], ["O", 0.9051, 0.7219, 0.7188], ["Ga", 0.2976, 0.2929, 0.7607], ["O", 0.5508, 0.9974, 0.5484], ["O", 0.5859, 0.0467, 0.2416], ["O", 0.4096, 0.2429, 0.2117], ["O", 0.3556, 0.9991, 0.756], ["O", 0.0422, 0.516, 0.4895], ["O", 0.2181, 0.9349, 0.4818], ["Y", 0.7533, 0.8385, 0.6983], ["Y", 0.4387, 0.3587, 0.5164], ["Ga", 0.1892, 0.5803, 0.5211], ["Ga", 0.6859, 0.9991, 0.9363], ["O", 0.1719, 0.1931, 0.1051], ["O", 0.7612, 0.2329, 0.783], ["O", 0.994, 0.8079, 0.4369], ["Y", 0.769, 0.8001, 0.0804], ["O", 0.7569, 0.3312, 0.0205], ["Y", 0.7176, 0.1809, 0.1444], ["Y", 0.201, 0.1589, 0.289], ["O", 0.2247, 0.4254, 0.8207], ["O", 0.4674, 0.4499, 0.3458], ["O", 0.3849, 0.1756, 0.4359], ["O", 0.4481, 0.351, 0.7279], ["O", 0.0547, 0.125, 0.4401], ["O", 0.4475, 0.6445, 0.169], ["O", 0.2962, 0.671, 0.4343], ["Y", 0.3568, 0.0326, 0.5725], ["Ga", 0.4579, 0.1138, 0.306], ["O", 0.5838, 0.1412, 0.9868], ["O", 0.5807, 0.8752, 0.0152], ["O", 0.8035, 0.8719, 0.8917], ["Ga", 0.204, 0.9395, 0.0967], ["O", 0.9272, 0.324, 0.4158], ["O", 0.835, 0.5343, 0.2982], ["Y", 0.85, 0.5041, 0.0185], ["O", 0.6988, 0.6314, 0.0036], ["Ga", 0.2039, 0.772, 0.7369], ["Y", 0.1635, 0.8155, 0.3388], ["O", 0.3276, 0.9691, 0.9876], ["Y", 0.7024, 0.1225, 0.6283], ["O", 0.9435, 0.7048, 0.0368], ["O", 0.1257, 0.623, 0.2665], ["O", 0.689, 0.7796, 0.5137], ["Y", 0.6644, 0.9392, 0.3898], ["O", 0.7613, 0.8169, 0.2711], ["O", 0.0186, 0.2091, 0.9064], ["Y", 0.1023, 0.3104, 0.5307], ["O", 0.6321, 0.3321, 0.5631], ["Y", 0.4539, 0.8436, 0.1751], ["O", 0.7838, 0.5373, 0.5538], ["O", 0.6544, 0.311, 0.2685], ["O", 0.906, 0.1832, 0.2169], ["O", 0.5045, 0.5524, 0.588], ["O", 0.4912, 0.8343, 0.3593], ["Y", 0.1962, 0.0537, 0.8375], ["Y", 0.489, 0.7435, 0.5293], ["Y", 0.9548, 0.5396, 0.6735], ["Ga", 0.6146, 0.6293, 0.8688], ["O", 0.4485, 0.6124, 0.8984], ["Ga", 0.6482, 0.4863, 0.6357], ["O", 0.5912, 0.7434, 0.7563], ["O", 0.7612, 0.12, 0.4328], ["O", 0.2686, 0.4996, 0.0816], ["O", 0.1537, 0.6298, 0.6694], ["Y", 0.9898, 0.0936, 0.0721], ["Y", 0.0158, 0.4579, 0.2892], ["O", 0.1094, 0.9055, 0.7253], ["Y", 0.6211, 0.3142, 0.8872], ["O", 0.9288, 0.4574, 0.8542]]}, "run_times": ["r²SCAN and HSE06 on the channel's crystal in our DFT code (4 atoms): 11 s on 16 vCPUs (Intel Xeon).", "melt, quench and vibrations of the glass with PET-MAD, 6 runs (100 atoms): 1,458 to 2,044 s each on 4 vCPUs (AMD EPYC).", "r²SCAN relaxation of the glass in our DFT code, 6 runs (100 atoms): 153 to 437 s each on 16 vCPUs (AMD EPYC, Intel Xeon).", "levels of the glass in our DFT code, once with HSE06 and twice with dielectric-dependent PBE0, 6 runs (100 atoms): 248 to 917 s each on 16 vCPUs (AMD EPYC, Intel Xeon).", "melt and quench of the insulator on the channel with PET-MAD, 10 runs (287 atoms): 673 to 2,195 s each on 16 vCPUs (AMD EPYC, Intel Xeon).", "r²SCAN relaxation of the stack in our DFT code, 10 runs (377 atoms): 387 to 1,108 s each on 16 vCPUs (Intel Xeon)."]}